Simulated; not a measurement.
{"formula": "AgCrHfSe4", "space_group": "Imma", "property": "infrared spectrum", "method": {"name": "r²SCAN, from the harmonic vibrations at Γ and the Born charges, with those charges from Berry phases, and with the electronic permittivity in PBEsol+U (U = 2.8 eV on Cr)", "program": "dft", "known_error": "In our tests of r²SCAN on 200 measured infrared and Raman lines of 41 crystals, half of the frequencies were within 1.6% and nine in ten within 7%, soft ones worst, but no intensity was compared with a measurement; none of those tests was on a magnet."}, "notes": ["By symmetry, the optical modes are 5Ag + 2B1g + 4B2g + 4B3g, seen in Raman spectra alone; 8B1u + 6B2u + 6B3u, seen in infrared spectra alone; and 4Au, seen in neither.", "Only a few kinds of bond are examined in naming a mode's motion, so it may also stretch others.", "The lines are at their harmonic, transverse frequencies. Stability away from Γ wasn't calculated. Intensities are areas, averaged over directions and for a mole of the formula as it's written. A relative one has the largest as 100, and is null where symmetry forbids the line. Brackets give the direction of the field that is absorbed. Only the main shares of the kinetic energy are given.", "The values leave out spin–orbit coupling.", "The remaining notes are on the crystal's structure and ground state.", "With spin–orbit coupling a gap in r²SCAN is usually too narrow, so it needn't be nearer the real one than the gap without.", "r²SCAN can choose the wrong magnetic order, or give one to a crystal that really has none."], "caution": "Some of these results are doubtful; see the notes after them.", "values": {"infrared_active_lines": 20, "strongest_line_cm-1": 117, "its_intensity_km_per_mol": 511, "total_intensity_km_per_mol": 1847, "highest_polar_longitudinal_frequency_cm-1": 265, "lines": [{"frequency_cm-1": 39, "symmetry": "B2u (∥ b)", "relative_intensity": 13, "raman_active": false, "kinetic_energy": "Hf 45%, Ag 31%, Se 21%"}, {"frequency_cm-1": 42, "symmetry": "Au", "relative_intensity": null, "raman_active": false, "kinetic_energy": "Hf 84%, Se 16%"}, {"frequency_cm-1": 50, "symmetry": "B2u (∥ b)", "relative_intensity": 0, "raman_active": false, "kinetic_energy": "Hf 67%, Se 28%"}, {"frequency_cm-1": 53, "symmetry": "B3u (∥ a)", "relative_intensity": 4, "raman_active": false, "kinetic_energy": "Se 46%, Ag 45%"}, {"frequency_cm-1": 66, "symmetry": "B1u (∥ c)", "relative_intensity": 0, "raman_active": false, "kinetic_energy": "Ag 53%, Hf 23%, Se 21%"}, {"frequency_cm-1": 68, "symmetry": "B3u (∥ a)", "relative_intensity": 2, "raman_active": false, "kinetic_energy": "Se 61%, Hf 21%, Cr 18%"}, {"frequency_cm-1": 74, "symmetry": "Ag", "relative_intensity": null, "raman_active": true, "kinetic_energy": "Ag 86%"}, {"frequency_cm-1": 74, "symmetry": "B2g", "relative_intensity": null, "raman_active": true, "kinetic_energy": "Ag 87%"}, {"frequency_cm-1": 77, "symmetry": "B3g", "relative_intensity": null, "raman_active": true, "kinetic_energy": "Ag 80%, Se 20%"}, {"frequency_cm-1": 82, "symmetry": "B1u (∥ c)", "relative_intensity": 22, "raman_active": false, "kinetic_energy": "Hf 54%, Se 34%"}, {"frequency_cm-1": 92, "symmetry": "Au", "relative_intensity": null, "raman_active": false, "kinetic_energy": "Se 77%, Cr 19%"}, {"frequency_cm-1": 117, "symmetry": "B2u (∥ b)", "relative_intensity": 100, "raman_active": false, "kinetic_energy": "Se 57%, Hf 28%"}, {"frequency_cm-1": 126, "symmetry": "B1u (∥ c)", "relative_intensity": 40, "raman_active": false, "kinetic_energy": "Hf 62%, Se 26%"}, {"frequency_cm-1": 129, "symmetry": "B2g", "relative_intensity": null, "raman_active": true, "kinetic_energy": "Se 96%"}, {"frequency_cm-1": 131, "symmetry": "B3u (∥ a)", "relative_intensity": 6, "raman_active": false, "kinetic_energy": "Se 36%, Ag 33%, Hf 29%"}, {"frequency_cm-1": 135, "symmetry": "B1g", "relative_intensity": null, "raman_active": true, "kinetic_energy": "Se 100%"}, {"frequency_cm-1": 144, "symmetry": "B2u (∥ b)", "relative_intensity": 1, "raman_active": false, "kinetic_energy": "Se 49%, Ag 25%, Hf 24%"}, {"frequency_cm-1": 145, "symmetry": "Ag", "relative_intensity": null, "raman_active": true, "kinetic_energy": "Se 95%"}, {"frequency_cm-1": 148, "symmetry": "B3g", "relative_intensity": null, "raman_active": true, "kinetic_energy": "Se 96%"}, {"frequency_cm-1": 149, "symmetry": "B1g", "relative_intensity": null, "raman_active": true, "kinetic_energy": "Se 100%"}, {"frequency_cm-1": 159, "symmetry": "B2g", "relative_intensity": null, "raman_active": true, "kinetic_energy": "Se 100%"}, {"frequency_cm-1": 163, "symmetry": "B1u (∥ c)", "relative_intensity": 4, "raman_active": false, "kinetic_energy": "Se 73%"}, {"frequency_cm-1": 167, "symmetry": "Au", "relative_intensity": null, "raman_active": false, "kinetic_energy": "Se 87%"}, {"frequency_cm-1": 171, "symmetry": "Ag", "relative_intensity": null, "raman_active": true, "kinetic_energy": "Se 99%"}, {"frequency_cm-1": 175, "symmetry": "B1u (∥ c)", "relative_intensity": 2, "raman_active": false, "kinetic_energy": "Se 73%, Cr 17%"}, {"frequency_cm-1": 177, "symmetry": "B3g", "relative_intensity": null, "raman_active": true, "kinetic_energy": "Se 93%"}, {"frequency_cm-1": 179, "symmetry": "B3u (∥ a)", "relative_intensity": 37, "raman_active": false, "kinetic_energy": "Se 57%, Cr 25%"}, {"frequency_cm-1": 184, "symmetry": "B2u (∥ b)", "relative_intensity": 10, "raman_active": false, "kinetic_energy": "Se 65%, Cr 18%"}, {"frequency_cm-1": 197, "symmetry": "B2g", "relative_intensity": null, "raman_active": true, "kinetic_energy": "Se 92%", "motion": "stretches Ag–Se"}, {"frequency_cm-1": 203, "symmetry": "Ag", "relative_intensity": null, "raman_active": true, "kinetic_energy": "Se 91%", "motion": "stretches Ag–Se"}, {"frequency_cm-1": 213, "symmetry": "B3g", "relative_intensity": null, "raman_active": true, "kinetic_energy": "Se 90%", "motion": "stretches Ag–Se"}, {"frequency_cm-1": 214, "symmetry": "B1u (∥ c)", "relative_intensity": 34, "raman_active": false, "kinetic_energy": "Se 62%, Cr 35%"}, {"frequency_cm-1": 217, "symmetry": "Au", "relative_intensity": null, "raman_active": false, "kinetic_energy": "Cr 80%, Se 20%", "motion": "stretches Cr–Se"}, {"frequency_cm-1": 224, "symmetry": "B3u (∥ a)", "relative_intensity": 58, "raman_active": false, "kinetic_energy": "Cr 78%, Se 22%", "motion": "stretches Cr–Se"}, {"frequency_cm-1": 228, "symmetry": "Ag", "relative_intensity": null, "raman_active": true, "kinetic_energy": "Se 100%", "motion": "stretches Ag–Se"}, {"frequency_cm-1": 242, "symmetry": "B3u (∥ a)", "relative_intensity": 4, "raman_active": false, "kinetic_energy": "Cr 60%, Se 31%", "motion": "stretches Cr–Se"}, {"frequency_cm-1": 245, "symmetry": "B1u (∥ c)", "relative_intensity": 12, "raman_active": false, "kinetic_energy": "Cr 49%, Se 39%", "motion": "stretches Cr–Se"}, {"frequency_cm-1": 262, "symmetry": "B2u (∥ b)", "relative_intensity": 10, "raman_active": false, "kinetic_energy": "Cr 64%, Se 32%", "motion": "stretches Cr–Se"}, {"frequency_cm-1": 262, "symmetry": "B1u (∥ c)", "relative_intensity": 0, "raman_active": false, "kinetic_energy": "Cr 70%, Se 24%", "motion": "stretches Cr–Se"}]}, "structure": {"cell": {"a": 7.758, "b": 7.788, "c": 10.927}, "sites": [["Ag", "4e", 0, 0.25, 0.6349], ["Cr", "4c", 0.25, 0.25, 0.25], ["Hf", "4a", 0, 0, 0], ["Se", "8h", 0, 0.0323, 0.2433], ["Se", "8i", 0.2365, 0.25, 0.0128]], "relaxed_in": "r²SCAN", "starting_structure": "a calculated one, made by putting other elements into a structure from the Materials Project or the Crystallography Open Database and relaxing it with the learned potential PET-OMat"}, "ground_state": {"method": "r²SCAN", "program": "dft", "energy_above_hull_meV_per_atom": 10, "magnetic_order": "antiferromagnetic"}, "notes_on_the_results": {"notes": ["Those differ slightly, which adds to the error of any difference between the runs, and can by itself fail a check.", "HSE06 gave no electronic permittivity. The response to a field didn't converge with the k-points of our usual mesh, and no finer one was run. So PBEsol stood in for HSE06, with a U of 2.8 eV on Cr. In our tests PBEsol+U's value was 8 to 34% above HSE06's in seven magnets, and 81% in one with a narrow gap, so it doesn't compare well with another crystal's in HSE06.", "The Born charges, as means over directions and each element's atoms, are 1.10 for Ag, 2.06 for Cr, 5.83 for Hf and −2.25 for Se. A line's dipole needn't follow from the mean Born charges, since their principal values run from 0.94 to 4.09 for Cr, from 4.03 to 9.12 for Hf and from −3.17 to −1.23 for Se.", "The remaining notes are on the crystal's structure and ground state.", "The ground state's band edges weren't searched for again with spin–orbit coupling, so its gap with that may be too wide.", "Without a U, the gap in r²SCAN of a compound with moments on an open d shell can be several times too narrow."]}, "run_times": {"this_property": ["r²SCAN finite-difference Γ-point phonons with their ground state (28 atoms, 72 k-points, spin-polarised): 38 min on 16 vCPUs (AMD EPYC).", "r²SCAN single point with Berry-phase polarisation, 16 runs (28 atoms, 100 k-points, spin-polarised): 47 s to 10 min each on 16 vCPUs, summing to 68 min.", "HSE06 single point (28 atoms, 18 k-points, spin-polarised): 1.9 min on 16 vCPUs (AMD EPYC).", "HSE06 DFPT permittivity and Born charges with their ground state (28 atoms, 18 k-points, spin-polarised): 7.2 h on 32 vCPUs (AMD EPYC).", "PBEsol+U single point, 6 runs (28 atoms, 3×3×3 k-mesh, spin-polarised): 36 s to 2.2 min each on 4 vCPUs, summing to 9.5 min.", "PBEsol+U single point (28 atoms, 72 k-points, spin-polarised): 69 s on 16 vCPUs (Intel Xeon).", "PBEsol+U search for the lowest filling of the orbitals (28 atoms, 4 k-points, spin-polarised, light settings): 25 s on 4 vCPUs (AMD EPYC).", "PBEsol+U single point with band energies, 2 runs (28 atoms, 72 k-points, spin-polarised): 45 s (bands at 32 k-points) and 76 s (bands at 73 k-points) on 16 vCPUs.", "PBEsol+U DFPT permittivity and Born charges with their ground state (28 atoms, 72 k-points, spin-polarised): 2.3 h on 32 vCPUs (Intel Xeon).", "PBEsol+U DFPT permittivity and Born charges with their ground state (28 atoms, 240 k-points, further k-points of its own for the field's response, spin-polarised): 11 min on 16 vCPUs (AMD EPYC).", "Together these used 337 vCPU-hours."]}}